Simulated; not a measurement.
{"formula": "CaGa2S4", "space_group": "P2_1/c", "property": "band gap", "method": {"name": "HSE06, without phonons or spin–orbit coupling, but for the values that name the coupling", "program": "dft", "known_error": "In our tests on 150 semiconductors to which it gave 1 to 4 eV, HSE06 missed the measured gap by 0.3 eV on average, and was up to about 1 eV too narrow in ionic ones."}, "values": {"band_gap_eV": 3.53, "gap_type": "direct", "valence_top_at": "Γ", "conduction_bottom_at": "Γ", "least_direct_gap_eV": 3.53, "band_gap_with_spin_orbit_eV": 3.53}, "measured": ["Measured on CaGa2S4 (orthorhombic, Fddd): band gap 4.2 eV."], "structure": {"cell": {"a": 7.262, "b": 27.129, "c": 6.862, "beta": 109.4}, "sites": [["Ca", "4e", 0.0464, 0.1931, 0.0995], ["Ca", "4e", 0.3268, 0.5708, 0.9432], ["Ga", "4e", 0.0167, 0.0645, 0.2328], ["Ga", "4e", 0.2687, 0.0519, 0.9454], ["Ga", "4e", 0.291, 0.1502, 0.631], ["Ga", "4e", 0.4488, 0.7347, 0.0814], ["S", "4e", 0.0106, 0.5973, 0.5857], ["S", "4e", 0.0195, 0.6302, 0.0723], ["S", "4e", 0.215, 0.5144, 0.2362], ["S", "4e", 0.2421, 0.7469, 0.7544], ["S", "4e", 0.2636, 0.2207, 0.8076], ["S", "4e", 0.3141, 0.0292, 0.282], ["S", "4e", 0.4297, 0.1576, 0.3733], ["S", "4e", 0.489, 0.0982, 0.8609]], "relaxed_in": "r²SCAN", "starting_structure": "a measured one from the Crystallography Open Database"}, "ground_state": {"method": "r²SCAN", "program": "dft", "energy_above_hull_meV_per_atom": 0, "band_gap_eV": 2.82, "magnetic_order": "none"}, "notes_on_the_results": {"notes": ["Spin–orbit coupling doesn't change the gap in r²SCAN on this structure, and so is taken not to change HSE06's."]}, "run_times": {"this_property": ["HSE06 single point with band energies (56 atoms, 6 k-points, bands at 6 k-points): 1.8 min on 32 vCPUs (Intel Xeon).", "r²SCAN+SOC single point with band energies (56 atoms, 12 k-points, with a search for the band edges over many further k-points): 92 s on 16 vCPUs (AMD EPYC).", "Together these used 82 vCPU-minutes.", "Of these, the runs added for a study of the band edges with spin–orbit coupling (methods run: r²SCAN+SOC) used 25 vCPU-minutes.", "A calculation may also rest on runs that weren't added for it."]}}